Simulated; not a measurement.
{"formula": "Tl2RuBrCl5", "space_group": "Fmm2", "property": "relaxed structure and formation energy", "method": {"name": "r²SCAN+rVV10", "program": "our DFT code", "known_error": "On layered crystals in our tests, it missed measured formation enthalpies by 0.08 eV per atom and volumes by 1.9% on average. Its competing phases and elements may have used any of our builds. Put on one zero, their energies agreed within 0.13 meV per atom in nine of ten, but about one magnetic run in fifty ended in another state."}, "notes": ["A learned potential took the relaxation's first steps, and DFT finished it. No distortion of lower symmetry was looked for, except any that an order of spins or orbitals brings, so the crystal may be unstable against one.", "The values with spin–orbit coupling rest on a further run, with no atom moved and the spins started along c. All the others leave it out. In our tests on six compounds, our DFT code and VASP differed by 0.01 eV per atom on average in the coupling's effect on the formation energy.", "The hull is built from a list of measured and predicted phases of these elements, in the same method. Most of those were relaxed by a learned potential and then loosely by DFT, which in a few left the potential's cell as it was.", "In our tests the cohesive energies of 22 transition metals missed by 0.4 eV per atom on average, and a compound carries its elements' errors in proportion.", "Without spin–orbit coupling, which lowers free atoms of Tl, Pb, Bi and Po, the cohesive energy is too high.", "A label such as Cl1 counts that element's sites, in the structure's order.", "The formation energy is relative to hcp Tl, hcp Ru, solid Br₂ and Cl₂ molecules.", "Our list of phases has no other structure of this formula, so none was compared.", "Its gap is called direct or indirect in the zone of the magnetic cell, which is twice as large as the crystal's primitive cell and folds its bands.", "Without a U, the gap in r²SCAN+rVV10 of a compound with moments on an open d shell can be several times too narrow.", "The magnetic orders were compared without spin–orbit coupling, which is strong on Ru, and can change which is lowest.", "r²SCAN+rVV10 can choose the wrong magnetic order, or give one to a crystal that really has none."], "values": {"formation_energy_eV_per_atom": -1.001, "energy_above_hull_meV_per_atom": 2, "cohesive_energy_eV_per_atom": 3.16, "band_gap_eV": 0.3, "gap_is_direct": false, "least_direct_gap_eV": 0.43, "density_g_per_cm3": 5.48, "volume_Å3_per_atom": 25.82, "magnetic_order": "antiferromagnetic", "kind_of_order_is_decided_in_this_method": true, "net_moment_μB_per_formula_unit": 0.0, "formation_energy_with_spin_orbit_eV_per_atom": -0.96, "band_gap_with_spin_orbit_eV": 0.3, "dimensions_of_bonding": 2, "is_polar": true, "nearest_neighbours_Å": {"Ru–Cl": 2.3, "Ru–Br": 2.48, "Tl–Br": 3.41}, "neighbours": {"Tl": "2 Br at 3.41 Å (179° apart)", "Ru": "5 Cl (2 at 2.30, 2 at 2.35 and 1 at 2.36 Å) and 1 Br at 2.48 Å [RuCl₅Br octahedron]", "Br": "1 Ru at 2.48 Å and 4 Tl at 3.41 Å", "Cl1": "1 Ru at 2.36 Å", "Cl2": "1 Ru at 2.35 Å", "Cl3": "1 Ru at 2.30 Å"}, "shortest_distances_of_other_pairs_Å": {"Tl–Cl": 3.41}, "lowest_mixture_of_other_formulas": [{"formula": "Tl2RuCl6", "space_group": "Fm-3m", "share_of_atoms": 0.833, "formation_energy_eV_per_atom": -1.068, "structure_is_from": "Alexandria"}, {"formula": "Tl2RuBr6", "space_group": "P2_1/c", "share_of_atoms": 0.167, "formation_energy_eV_per_atom": -0.677, "structure_is_from": "Alexandria"}], "energy_above_that_mixture_meV_per_atom": 2}, "structure": {"cell": {"a": 9.324, "b": 9.959, "c": 10.009}, "sites": [["Tl", "8b", 0.25, 0.25, 0], ["Ru", "4a", 0, 0, 0.2494], ["Br", "4a", 0, 0, 0.4973], ["Cl", "4a", 0, 0, 0.0139], ["Cl", "8c", 0, 0.2358, 0.2498], ["Cl", "8d", 0.2463, 0, 0.2513]], "relaxed_in": "r²SCAN+rVV10", "before_relaxation": {"source": "a calculated one from the Alexandria database", "space_group": "I4mm", "cell": {"a": 7.071, "c": 10.114}, "sites": [["Tl", "4b", 0, 0.5, 0], ["Ru", "2a", 0, 0, 0.2497], ["Br", "2a", 0, 0, 0.0035], ["Cl", "2a", 0, 0, 0.4827], ["Cl", "8c", 0.2344, 0.2344, 0.2492]]}}, "notes_on_the_results": {"notes": ["The crystal's relaxation began in space group I4mm with 9 atoms in the primitive cell, and didn't keep that symmetry.", "The strongest bonds, judged by their lengths, form layers, and the shortest contact between those is Tl–Cl at 3.41 Å.", "Spin–orbit coupling changes the gap by at most a third, and on average narrows the direct gaps by under a third of the least one, so the bands are taken not to be inverted by it."]}, "run_times": {"relaxation_and_ground_state": ["The learned potential PET-MAD, first guess at the structure, which DFT may not use (9 atoms): 11 s on 4 vCPUs (AMD EPYC).", "Our DFT code, r²SCAN+rVV10 single point, 7 runs (9 atoms): from 11 s (5×5×5 k-mesh, light settings) to 37 s (75 k-points, spin-polarised, light settings) on 4 vCPUs (Intel Xeon), summing to 2.5 min.", "Our DFT code, r²SCAN+rVV10 single point, 4 runs (spin-polarised, light settings): from 12 s to 27 s (both of those: 18 atoms, 64 k-points) on 16 vCPUs, summing to 78 s.", "Our DFT code, r²SCAN+rVV10 relaxation, 9 runs (spin-polarised): from 11 s (9 atoms, 400 k-points, 2 steps) to 2.2 min (18 atoms, 192 k-points, 5 steps) on 16 vCPUs, summing to 5.3 min.", "Our DFT code, r²SCAN+rVV10 single point (18 atoms, 64 k-points, spin-polarised, light settings): 16 s on 16 vCPUs (AMD EPYC).", "Our DFT code, r²SCAN+rVV10 single point with band energies, 3 runs (18 atoms, spin-polarised): from 11 s (32 k-points, bands at 11 k-points) to 42 s (108 k-points, bands at 55 k-points) on 16 vCPUs, summing to 69 s.", "Our DFT code, r²SCAN+rVV10+SOC single point with band energies, 2 runs (18 atoms, 32 k-points): 27 s (bands at 11 k-points) and 1.7 min (with a search for the band edges over many further k-points) on 16 vCPUs.", "Together these used 2.9 vCPU-hours."]}}